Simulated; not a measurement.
{"series": "F on O in MgZnO₂", "what_changes": "the dopant's concentration, and with it the shape of its ordered array", "about": "These values are gathered from the members' own records, and the series may have further members that aren't given here. A pair of members is compared in the methods that have both. The methods disagree on it if two put it in opposite orders, each by more than any stated margin, and it's otherwise too close to tell if one is within that margin. Signs are counted likewise. A percentage is null where the mean size is within the margin. Agreement between methods doesn't show that they're right.", "quantities": [{"quantity": "free electrons for each dopant, with holes negative", "methods_and_checks": ["Plane-wave PAW calculations in VASP 6.6.1 (our patched build) of ordered supercells with the undoped lattice, on r²SCAN's structures (with rVV10 in a layered host), with no spin–orbit coupling. Our own script unfolds their bands onto the host's."], "members": [{"member": "1.56% of the O sites (6.6×10²⁰ cm⁻³)", "note": "It takes the site O 2a, beside 2 Mg and 2 Zn. Another site or form lies close, and the other methods might prefer it.", "r²SCAN": 1.0, "TASK": 1.0, "LAK": 1.0}, {"member": "3.12% of the O sites (1.3×10²¹ cm⁻³)", "note": "It takes the site O 2a, beside 2 Mg and 2 Zn. Another site or form lies close, and the other methods might prefer it.", "HSE06": 1.0, "r²SCAN": 1.0, "TASK": 1.0, "LAK": 1.0}, {"member": "6.25% of the O sites (2.6×10²¹ cm⁻³)", "note": "It takes the site O 2a, beside 2 Mg and 2 Zn. Another site or form lies close, and the other methods might prefer it.", "HSE06": 1.0, "r²SCAN": 1.0, "TASK": 1.0, "LAK": 1.0}], "agreement": {"margin": 0.15, "all methods": {"on_each_member's_sign": {"agree": 3, "disagree": 0}, "on_each_pair's_order": {"agree": 0, "disagree": 0, "too_close_to_tell": 3}}, "TASK against r²SCAN": {"on_each_member's_sign": {"agree": 3, "disagree": 0}, "on_each_pair's_order": {"agree": 0, "disagree": 0, "too_close_to_tell": 3}, "mean_difference": 0.0, "mean_absolute_difference_as_percent_of_the_mean_size": 0.0, "mean_absolute_difference_in_changes_between_members_as_percent_of_their_mean_size": null}, "LAK against r²SCAN": {"on_each_member's_sign": {"agree": 3, "disagree": 0}, "on_each_pair's_order": {"agree": 0, "disagree": 0, "too_close_to_tell": 3}, "mean_difference": 0.0, "mean_absolute_difference_as_percent_of_the_mean_size": 0.0, "mean_absolute_difference_in_changes_between_members_as_percent_of_their_mean_size": null}, "HSE06 against r²SCAN": {"on_each_member's_sign": {"agree": 2, "disagree": 0}, "on_each_pair's_order": {"agree": 0, "disagree": 0, "too_close_to_tell": 1}, "mean_difference": 0.0, "mean_absolute_difference_as_percent_of_the_mean_size": 0.0, "mean_absolute_difference_in_changes_between_members_as_percent_of_their_mean_size": null}}}, {"quantity": "the change in the gap between the host's band edges, at the undoped lattice, in eV", "methods_and_checks": ["Plane-wave PAW calculations in VASP 6.6.1 (our patched build) of ordered supercells with the undoped lattice, on r²SCAN's structures (with rVV10 in a layered host), with no spin–orbit coupling. Our own script unfolds their bands onto the host's. None of these functionals has the carriers' dynamical screening, which narrows a real doped crystal's gap, and only the hybrid has part of their exchange. The gap's narrowing by carriers missed our check: for Si in β-Ga₂O₃ and Zn in GaAs, HSE06 gave only about 12% of that inferred from measurements, and the meta-GGAs about 5%. For 11 isovalent dopants in tetrahedral hosts and In₂O₃, HSE06's change of gap, with the lattice free, always had the measured sign, and a median error of 0.02 eV, or 18% (15 to 34% in the meta-GGAs). It missed our check on the differences between one host's dopants. The array's shape matters. For 147 dopants in two shapes of cell, scaled to one concentration, r²SCAN's change of gap differed by a median of 0.012 eV (28% of it), and for one in ten by over 0.04 eV, or more than its own size. The edges are the host's own, at Γ and at Γ, and each is the mean of any states that the dopant splits, at one k-point of the cell. Its own states, a split-off one or another valley may lie further into the gap."], "members": [{"member": "1.56% of the O sites (6.6×10²⁰ cm⁻³)", "note": "It takes the site O 2a, beside 2 Mg and 2 Zn. Another site or form lies close, and the other methods might prefer it.", "r²SCAN": -0.059, "TASK": -0.093, "LAK": -0.06}, {"member": "3.12% of the O sites (1.3×10²¹ cm⁻³)", "note": "It takes the site O 2a, beside 2 Mg and 2 Zn. Another site or form lies close, and the other methods might prefer it.", "HSE06": -0.211, "r²SCAN": -0.084, "TASK": -0.141, "LAK": -0.082}, {"member": "6.25% of the O sites (2.6×10²¹ cm⁻³)", "note": "It takes the site O 2a, beside 2 Mg and 2 Zn. Another site or form lies close, and the other methods might prefer it.", "HSE06": -0.342, "r²SCAN": -0.116, "TASK": -0.223, "LAK": -0.112}], "agreement": {"margin": 0.01, "all methods": {"on_each_member's_sign": {"agree": 3, "disagree": 0}, "on_each_pair's_order": {"agree": 3, "disagree": 0}}, "TASK against r²SCAN": {"on_each_member's_sign": {"agree": 3, "disagree": 0}, "on_each_pair's_order": {"agree": 3, "disagree": 0}, "mean_difference": -0.066, "mean_absolute_difference_as_percent_of_the_mean_size": 76.4, "mean_absolute_difference_in_changes_between_members_as_percent_of_their_mean_size": 128.1}, "LAK against r²SCAN": {"on_each_member's_sign": {"agree": 3, "disagree": 0}, "on_each_pair's_order": {"agree": 3, "disagree": 0}, "mean_difference": 0.00167, "mean_absolute_difference_as_percent_of_the_mean_size": 2.7, "mean_absolute_difference_in_changes_between_members_as_percent_of_their_mean_size": 8.8}, "HSE06 against r²SCAN": {"on_each_member's_sign": {"agree": 2, "disagree": 0}, "on_each_pair's_order": {"agree": 1, "disagree": 0}, "mean_difference": -0.177, "mean_absolute_difference_as_percent_of_the_mean_size": 176.5, "mean_absolute_difference_in_changes_between_members_as_percent_of_their_mean_size": 309.4}}}, {"quantity": "the change in the gap once the lattice is free, in eV", "methods_and_checks": ["Plane-wave PAW calculations in VASP 6.6.1 (our patched build) of ordered supercells with the undoped lattice, on r²SCAN's structures (with rVV10 in a layered host), with no spin–orbit coupling. Our own script unfolds their bands onto the host's. None of these functionals has the carriers' dynamical screening, which narrows a real doped crystal's gap, and only the hybrid has part of their exchange. The gap's narrowing by carriers missed our check: for Si in β-Ga₂O₃ and Zn in GaAs, HSE06 gave only about 12% of that inferred from measurements, and the meta-GGAs about 5%. For 11 isovalent dopants in tetrahedral hosts and In₂O₃, HSE06's change of gap, with the lattice free, always had the measured sign, and a median error of 0.02 eV, or 18% (15 to 34% in the meta-GGAs). It missed our check on the differences between one host's dopants. The array's shape matters. For 147 dopants in two shapes of cell, scaled to one concentration, r²SCAN's change of gap differed by a median of 0.012 eV (28% of it), and for one in ten by over 0.04 eV, or more than its own size. The edges are the host's own, at Γ and at Γ, and each is the mean of any states that the dopant splits, at one k-point of the cell. Its own states, a split-off one or another valley may lie further into the gap. To that is added the undoped host's change of gap, in r²SCAN, under the strain that would free the doped cell."], "members": [{"member": "1.56% of the O sites (6.6×10²⁰ cm⁻³)", "note": "It takes the site O 2a, beside 2 Mg and 2 Zn. Another site or form lies close, and the other methods might prefer it.", "r²SCAN": -0.077, "TASK": -0.111, "LAK": -0.078}, {"member": "3.12% of the O sites (1.3×10²¹ cm⁻³)", "note": "It takes the site O 2a, beside 2 Mg and 2 Zn. Another site or form lies close, and the other methods might prefer it.", "HSE06": -0.246, "r²SCAN": -0.118, "TASK": -0.176, "LAK": -0.117}, {"member": "6.25% of the O sites (2.6×10²¹ cm⁻³)", "note": "It takes the site O 2a, beside 2 Mg and 2 Zn. Another site or form lies close, and the other methods might prefer it.", "HSE06": -0.412, "r²SCAN": -0.185, "TASK": -0.293, "LAK": -0.181}], "agreement": {"margin": 0.01, "all methods": {"on_each_member's_sign": {"agree": 3, "disagree": 0}, "on_each_pair's_order": {"agree": 3, "disagree": 0}}, "TASK against r²SCAN": {"on_each_member's_sign": {"agree": 3, "disagree": 0}, "on_each_pair's_order": {"agree": 3, "disagree": 0}, "mean_difference": -0.0667, "mean_absolute_difference_as_percent_of_the_mean_size": 52.6, "mean_absolute_difference_in_changes_between_members_as_percent_of_their_mean_size": 68.5}, "LAK against r²SCAN": {"on_each_member's_sign": {"agree": 3, "disagree": 0}, "on_each_pair's_order": {"agree": 3, "disagree": 0}, "mean_difference": 0.00133, "mean_absolute_difference_as_percent_of_the_mean_size": 1.6, "mean_absolute_difference_in_changes_between_members_as_percent_of_their_mean_size": 4.6}, "HSE06 against r²SCAN": {"on_each_member's_sign": {"agree": 2, "disagree": 0}, "on_each_pair's_order": {"agree": 1, "disagree": 0}, "mean_difference": -0.177, "mean_absolute_difference_as_percent_of_the_mean_size": 117.2, "mean_absolute_difference_in_changes_between_members_as_percent_of_their_mean_size": 147.8}}}, {"quantity": "the Fermi level's depth into the conduction band, in eV", "methods_and_checks": ["Plane-wave PAW calculations in VASP 6.6.1 (our patched build) of ordered supercells with the undoped lattice, on r²SCAN's structures (with rVV10 in a layered host), with no spin–orbit coupling. Our own script unfolds their bands onto the host's. The rise of the absorption edge, or of the Fermi level over the valence edge, missed our check: for 10 donors in oxides and GaN, HSE06's was always above the measured one, by a median of 0.24 eV, or 82%, and the meta-GGAs' by 0.23 to 0.29 eV. It had the right order in 39 of the 41 pairs of one lab's samples that differ by over 0.05 eV. Between two shapes of cell, for 120 donors and acceptors in r²SCAN, the dopant's effect on the Fermi level differed by a median of 0.006 eV (2% of its depth), and for one in ten by over 0.04 eV (9%). Its effect on the mass differed by under 4% of the mass for nine in ten."], "members": [{"member": "1.56% of the O sites (6.6×10²⁰ cm⁻³)", "note": "It takes the site O 2a, beside 2 Mg and 2 Zn. Another site or form lies close, and the other methods might prefer it.", "r²SCAN": 0.738, "TASK": 0.674, "LAK": 0.724}, {"member": "3.12% of the O sites (1.3×10²¹ cm⁻³)", "note": "It takes the site O 2a, beside 2 Mg and 2 Zn. Another site or form lies close, and the other methods might prefer it.", "HSE06": 1.11, "r²SCAN": 1.068, "TASK": 0.996, "LAK": 1.053}, {"member": "6.25% of the O sites (2.6×10²¹ cm⁻³)", "note": "It takes the site O 2a, beside 2 Mg and 2 Zn. Another site or form lies close, and the other methods might prefer it.", "HSE06": 1.644, "r²SCAN": 1.53, "TASK": 1.461, "LAK": 1.513}], "agreement": {"margin": 0.03, "all methods": {"on_each_member's_sign": {"agree": 3, "disagree": 0}, "on_each_pair's_order": {"agree": 3, "disagree": 0}}, "TASK against r²SCAN": {"on_each_member's_sign": {"agree": 3, "disagree": 0}, "on_each_pair's_order": {"agree": 3, "disagree": 0}, "mean_difference": -0.0683, "mean_absolute_difference_as_percent_of_the_mean_size": 6.1, "mean_absolute_difference_in_changes_between_members_as_percent_of_their_mean_size": 1.0}, "LAK against r²SCAN": {"on_each_member's_sign": {"agree": 3, "disagree": 0}, "on_each_pair's_order": {"agree": 3, "disagree": 0}, "mean_difference": -0.0153, "mean_absolute_difference_as_percent_of_the_mean_size": 1.4, "mean_absolute_difference_in_changes_between_members_as_percent_of_their_mean_size": 0.4}, "HSE06 against r²SCAN": {"on_each_member's_sign": {"agree": 2, "disagree": 0}, "on_each_pair's_order": {"agree": 1, "disagree": 0}, "mean_difference": 0.078, "mean_absolute_difference_as_percent_of_the_mean_size": 6.0, "mean_absolute_difference_in_changes_between_members_as_percent_of_their_mean_size": 15.6}}}, {"quantity": "the electrons' optical mass, in free electron masses", "methods_and_checks": ["Plane-wave PAW calculations in VASP 6.6.1 (our patched build) of ordered supercells with the undoped lattice, on r²SCAN's structures (with rVV10 in a layered host), with no spin–orbit coupling. Our own script unfolds their bands onto the host's. The masses missed our check against measured plasma energies: for 10 pairs of host and dopant, HSE06's median error was 32%, and the meta-GGAs' 19 to 34%. In HSE06, Mo in In₂O₃ got no mass, and counts as a miss. P in Ge was within 1%, Sn in In₂O₃ about 10% too light, C in GaAs 45% too heavy, and Nb in SrTiO₃ 65% too light. Two labs' masses for Al in ZnO themselves differ by a factor of 1.8. Between two shapes of cell, for 120 donors and acceptors in r²SCAN, the dopant's effect on the Fermi level differed by a median of 0.006 eV (2% of its depth), and for one in ten by over 0.04 eV (9%). Its effect on the mass differed by under 4% of the mass for nine in ten."], "members": [{"member": "1.56% of the O sites (6.6×10²⁰ cm⁻³)", "note": "It takes the site O 2a, beside 2 Mg and 2 Zn. Another site or form lies close, and the other methods might prefer it.", "r²SCAN": 0.445, "TASK": 0.465, "LAK": 0.447}, {"member": "3.12% of the O sites (1.3×10²¹ cm⁻³)", "note": "It takes the site O 2a, beside 2 Mg and 2 Zn. Another site or form lies close, and the other methods might prefer it.", "HSE06": 0.484, "r²SCAN": 0.516, "TASK": 0.526, "LAK": 0.517}, {"member": "6.25% of the O sites (2.6×10²¹ cm⁻³)", "note": "It takes the site O 2a, beside 2 Mg and 2 Zn. Another site or form lies close, and the other methods might prefer it.", "HSE06": 0.554, "r²SCAN": 0.607, "TASK": 0.603, "LAK": 0.604}], "agreement": {"margin": 0.04, "all methods": {"on_each_member's_sign": {"agree": 3, "disagree": 0}, "on_each_pair's_order": {"agree": 3, "disagree": 0}}, "TASK against r²SCAN": {"on_each_member's_sign": {"agree": 3, "disagree": 0}, "on_each_pair's_order": {"agree": 3, "disagree": 0}, "mean_difference": 0.00867, "mean_absolute_difference_as_percent_of_the_mean_size": 2.2, "mean_absolute_difference_in_changes_between_members_as_percent_of_their_mean_size": 14.8}, "LAK against r²SCAN": {"on_each_member's_sign": {"agree": 3, "disagree": 0}, "on_each_pair's_order": {"agree": 3, "disagree": 0}, "mean_difference": 0.0, "mean_absolute_difference_as_percent_of_the_mean_size": 0.4, "mean_absolute_difference_in_changes_between_members_as_percent_of_their_mean_size": 3.1}, "HSE06 against r²SCAN": {"on_each_member's_sign": {"agree": 2, "disagree": 0}, "on_each_pair's_order": {"agree": 1, "disagree": 0}, "mean_difference": -0.0425, "mean_absolute_difference_as_percent_of_the_mean_size": 7.6, "mean_absolute_difference_in_changes_between_members_as_percent_of_their_mean_size": 23.1}}}, {"quantity": "the electrons' optical mass over that of the undoped host's rigid bands with as many, less one, in %", "methods_and_checks": ["Plane-wave PAW calculations in VASP 6.6.1 (our patched build) of ordered supercells with the undoped lattice, on r²SCAN's structures (with rVV10 in a layered host), with no spin–orbit coupling. Our own script unfolds their bands onto the host's. Between two shapes of cell, for 120 donors and acceptors in r²SCAN, the dopant's effect on the Fermi level differed by a median of 0.006 eV (2% of its depth), and for one in ten by over 0.04 eV (9%). Its effect on the mass differed by under 4% of the mass for nine in ten."], "members": [{"member": "1.56% of the O sites (6.6×10²⁰ cm⁻³)", "note": "It takes the site O 2a, beside 2 Mg and 2 Zn. Another site or form lies close, and the other methods might prefer it.", "r²SCAN": 1.0, "TASK": 1.0, "LAK": 2.0}, {"member": "3.12% of the O sites (1.3×10²¹ cm⁻³)", "note": "It takes the site O 2a, beside 2 Mg and 2 Zn. Another site or form lies close, and the other methods might prefer it.", "HSE06": -1.0, "r²SCAN": 2.0, "TASK": 2.0, "LAK": 2.0}, {"member": "6.25% of the O sites (2.6×10²¹ cm⁻³)", "note": "It takes the site O 2a, beside 2 Mg and 2 Zn. Another site or form lies close, and the other methods might prefer it.", "HSE06": -4.0, "r²SCAN": 1.0, "TASK": 1.0, "LAK": 1.0}], "agreement": {"margin": 8.0, "all methods": {"on_each_member's_sign": {"agree": 0, "disagree": 0, "too_close_to_tell": 3}, "on_each_pair's_order": {"agree": 0, "disagree": 0, "too_close_to_tell": 3}}, "TASK against r²SCAN": {"on_each_member's_sign": {"agree": 0, "disagree": 0, "too_close_to_tell": 3}, "on_each_pair's_order": {"agree": 0, "disagree": 0, "too_close_to_tell": 3}, "mean_difference": 0.0, "mean_absolute_difference_as_percent_of_the_mean_size": null, "mean_absolute_difference_in_changes_between_members_as_percent_of_their_mean_size": null}, "LAK against r²SCAN": {"on_each_member's_sign": {"agree": 0, "disagree": 0, "too_close_to_tell": 3}, "on_each_pair's_order": {"agree": 0, "disagree": 0, "too_close_to_tell": 3}, "mean_difference": 0.333, "mean_absolute_difference_as_percent_of_the_mean_size": null, "mean_absolute_difference_in_changes_between_members_as_percent_of_their_mean_size": null}, "HSE06 against r²SCAN": {"on_each_member's_sign": {"agree": 0, "disagree": 0, "too_close_to_tell": 2}, "on_each_pair's_order": {"agree": 0, "disagree": 0, "too_close_to_tell": 1}, "mean_difference": -4.0, "mean_absolute_difference_as_percent_of_the_mean_size": null, "mean_absolute_difference_in_changes_between_members_as_percent_of_their_mean_size": null}}}, {"quantity": "the rise of the vertical absorption edge with electrons, at the undoped lattice, in eV", "methods_and_checks": ["Plane-wave PAW calculations in VASP 6.6.1 (our patched build) of ordered supercells with the undoped lattice, on r²SCAN's structures (with rVV10 in a layered host), with no spin–orbit coupling. Our own script unfolds their bands onto the host's. None of these functionals has the carriers' dynamical screening, which narrows a real doped crystal's gap, and only the hybrid has part of their exchange. The rise of the absorption edge, or of the Fermi level over the valence edge, missed our check: for 10 donors in oxides and GaN, HSE06's was always above the measured one, by a median of 0.24 eV, or 82%, and the meta-GGAs' by 0.23 to 0.29 eV. It had the right order in 39 of the 41 pairs of one lab's samples that differ by over 0.05 eV."], "members": [{"member": "1.56% of the O sites (6.6×10²⁰ cm⁻³)", "note": "It takes the site O 2a, beside 2 Mg and 2 Zn. Another site or form lies close, and the other methods might prefer it.", "r²SCAN": 0.684, "TASK": 0.585, "LAK": 0.668}, {"member": "3.12% of the O sites (1.3×10²¹ cm⁻³)", "note": "It takes the site O 2a, beside 2 Mg and 2 Zn. Another site or form lies close, and the other methods might prefer it.", "HSE06": 0.911, "r²SCAN": 0.995, "TASK": 0.863, "LAK": 0.978}, {"member": "6.25% of the O sites (2.6×10²¹ cm⁻³)", "note": "It takes the site O 2a, beside 2 Mg and 2 Zn. Another site or form lies close, and the other methods might prefer it.", "HSE06": 1.322, "r²SCAN": 1.431, "TASK": 1.252, "LAK": 1.414}], "agreement": {"margin": 0.03, "all methods": {"on_each_member's_sign": {"agree": 3, "disagree": 0}, "on_each_pair's_order": {"agree": 3, "disagree": 0}}, "TASK against r²SCAN": {"on_each_member's_sign": {"agree": 3, "disagree": 0}, "on_each_pair's_order": {"agree": 3, "disagree": 0}, "mean_difference": -0.137, "mean_absolute_difference_as_percent_of_the_mean_size": 13.2, "mean_absolute_difference_in_changes_between_members_as_percent_of_their_mean_size": 10.7}, "LAK against r²SCAN": {"on_each_member's_sign": {"agree": 3, "disagree": 0}, "on_each_pair's_order": {"agree": 3, "disagree": 0}, "mean_difference": -0.0167, "mean_absolute_difference_as_percent_of_the_mean_size": 1.6, "mean_absolute_difference_in_changes_between_members_as_percent_of_their_mean_size": 0.1}, "HSE06 against r²SCAN": {"on_each_member's_sign": {"agree": 2, "disagree": 0}, "on_each_pair's_order": {"agree": 1, "disagree": 0}, "mean_difference": -0.0965, "mean_absolute_difference_as_percent_of_the_mean_size": 8.0, "mean_absolute_difference_in_changes_between_members_as_percent_of_their_mean_size": 5.7}}}, {"quantity": "the lattice's mean linear strain over the dopants' density, in Å³", "methods_and_checks": ["r²SCAN in VASP 6.6.1 (our patched build): the stress of an ordered supercell, relaxed at the undoped lattice, over the host's stiffness. Against measured lattices, for 17 dopants in Si, Ge, diamond, GaAs, GaSb and two oxides, the median error in the strain over the dopants' density was 0.25 Å³, or 9%, with every sign right, which passed our check. In those oxides, Nb's in SrTiO₃ was 1% too large, and Sn's in In₂O₃ 37% too small. It has no layered host."], "members": [{"member": "1.56% of the O sites (6.6×10²⁰ cm⁻³)", "note": "It takes the site O 2a, beside 2 Mg and 2 Zn. Another site or form lies close, and the other methods might prefer it.", "r²SCAN": 2.75}, {"member": "3.12% of the O sites (1.3×10²¹ cm⁻³)", "note": "It takes the site O 2a, beside 2 Mg and 2 Zn. Another site or form lies close, and the other methods might prefer it.", "r²SCAN": 2.61}, {"member": "6.25% of the O sites (2.6×10²¹ cm⁻³)", "note": "It takes the site O 2a, beside 2 Mg and 2 Zn. Another site or form lies close, and the other methods might prefer it.", "r²SCAN": 2.58}]}]}